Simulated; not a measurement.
{"formula": "NaFePO4", "space_group": "Pnma", "property": "magnetic ground state among collinear orders", "method": {"name": "r²SCAN+U (U = 2.5 eV on Fe)", "program": "dft", "known_error": "On oxides and halides with a U in our tests, it told rightly whether a magnet has a net moment or is an antiferromagnet in 158 of 184, missed measured ordered moments by 0.3 μB on average, and gave an order to 10 of 11 that really have none. Its competing phases and elements may have used any of our builds. Put on one zero, their energies agreed within 0.13 meV per atom in nine of ten, but about one magnetic run in fifty ended in another state."}, "notes": ["The moments are spins alone, and a site's is that within a sphere whose radius is about 0.4 of its atom's shortest bond.", "A real form can lie above another if it is made at high pressure or temperature. DFT can also misrank two forms, as r²SCAN puts rutile above anatase, and hcp Co above bcc.", "In our tests on oxides, the gap in r²SCAN with a U missed measured ones by 0.5 eV on average, and was about as often too wide as too narrow."], "caution": "Some of these results are doubtful; see the notes after them.", "structure": {"cell": {"a": 10.4, "b": 6.209, "c": 4.966}, "sites": [["Na", "4a", 0, 0, 0], ["Fe", "4c", 0.2143, 0.25, 0.4819], ["P", "4c", 0.3928, 0.25, 0.94], ["O", "4c", 0.0322, 0.25, 0.6647], ["O", "4c", 0.3889, 0.25, 0.2475], ["O", "8d", 0.1777, 0.5531, 0.3129]], "relaxed_in": "r²SCAN+U (U = 2.5 eV on Fe)", "starting_structure": "a measured one from the Crystallography Open Database"}, "values": {"magnetic_order": "antiferromagnetic", "kind_of_order_is_decided_in_this_method": true, "net_moment_μB_per_formula_unit": 0.0, "site_moments_μB": {"Fe": [3.48, -3.48]}, "list_of_orders": [{"order": "the ground state's order (spins opposed in all of the Fe–Fe pairs at 4.04 Å, all at 5.43 Å and none at 5.69 Å)", "energy_meV_per_magnetic_atom": -11.6}, {"order": "spins opposed in all of the Fe–Fe pairs at 4.04 Å, none at 5.43 Å and all at 5.69 Å", "energy_meV_per_magnetic_atom": -9.5}, {"order": "spins opposed in half of the Fe–Fe pairs at 4.04 Å, half at 5.43 Å and none at 5.69 Å", "energy_meV_per_magnetic_atom": -8.0}, {"order": "spins opposed in half of the Fe–Fe pairs at 4.04 Å, half at 5.43 Å and half at 5.69 Å", "energy_meV_per_magnetic_atom": -7.9}, {"order": "parallel spins", "energy_meV_per_magnetic_atom": 0}]}, "ground_state": {"method": "r²SCAN+U", "program": "dft", "energy_above_hull_meV_per_atom": 7}, "notes_on_the_results": {"notes": ["By their coarse meshes of k-points, the list's energies can be several meV off.", "The crystal lies 7 meV per atom above another structure of this formula, a measured one (COD 4001804) in space group Pnma too but with its atoms arranged differently.", "Spins are opposed in all of the Fe–Fe pairs at 4.04 Å and in none at 4.97 Å. The spins form alternating (010) layers, 3.1 Å apart.", "This is the lowest state found from 14 collinear starts. The list's distances and energies, per Fe, are from rougher runs with fewer k-points, on the structure relaxed from parallel spins. With the full k-points, and relaxed only where that promised a gain, this state lies 11.6 meV per Fe below parallel spins. Relaxing this order promised next to no gain, so its structure is the one to which the parallel start relaxed. The list leaves out further states, from −7.8 up.", "The electrons with a U may settle in several states, and this is the lowest that a search found in this cell."]}}